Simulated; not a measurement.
{"material": "rutile TiO₂ with 4 Ta for Ti and 1 Ti vacancy in 12 formula units, in the lowest arrangement found, stress-free", "wanted": "its energy against competing phases", "series": ["rutile TiO₂ with 4 M for Ti and 1 Ti vacancy in 12 formula units, in the lowest arrangement found, stress-free: M changes", "rutile TiO₂ with n times 4 Ta for Ti and 1 Ti vacancy, in the lowest arrangement found, stress-free: the share changes"], "method": "Plane-wave PAW DFT in VASP 6.6.1 (a patched build, r10), at 0 K and without spin, in a neutral periodic cell, Ti₇Ta₄O₂₄. It has a cutoff of 600 eV, mostly the GW potentials, a correction for Pulay stress, and 8 k-points, moved a quarter of a step off Γ. The learned potential PET-MAD relaxed all 174 distinct arrangements of the added and missing atoms. It then searched for distortions from 222 shaken starts, and PBEsol relaxed its lowest 6 minima and went on from the lowest. The arrangements had two searches, of which the second and longer favoured symmetric ones, and replaced the first only if PBEsol put it 3 meV per formula unit lower. As the cell repeats, its added Ta atoms form endless sheets of sites under 4.7 Å apart. Each functional relaxed the atoms and the lattice itself, and went on downhill wherever a vibration at Γ was unstable, alone or with a strain, whose stiffness was taken from the learned potential. So only distortions with this cell's period were tried. Each other phase has its own search and relaxations, in a cell and on a k-mesh of its own. The α-PbO₂-type cell had no test of its vibrations in DFT. HSE06's energies are for the r²SCAN+rVV10 structures, as PBEsol's on a fine k-mesh plus the hybrid's change from it on a coarse one.", "definitions": "A formula unit is that of the undoped host, TiO₂, with its share of any added or missing atoms. Energies have no zero-point or thermal part, and no surfaces. A cell's framework is the bonds of the cations on Ti's sites, up to 1.3 times each one's mean length. The cell counts as its phase while it keeps most of the ideal framework's bonds, gains few others, and keeps roughly its shape, so it may be tilted, distorted, or rebuilt around a dopant. Coordinations are Hoppe's effective ones.", "known_errors": ["Against measurements, where the first method is judged by marks that were set beforehand.", "The enthalpy from undoped rutile to anatase, brookite and α-PbO₂-type TiO₂, in r²SCAN+rVV10, PBEsol, the LDA and HSE06: 3 changes are off by 169%, 287%, 240% and 305% of their mean size (mark 50%); the sign is right in 0, 0, 0 and 0 of 3 (mark 100%). That misses.", "Every method here puts undoped anatase, brookite and α-PbO₂-type TiO₂ below rutile, though all three are measured to lie above it.", "In four cases, finer k-meshes moved these energies by up to 1.5 meV per formula unit (6% of that difference), and HSE06's by up to 4 meV (1% of that one).", "A doped cell is one arrangement, and not an average over them. So the arrangement, and the cell's shape, can decide the sign of a change, and of a trend with the share.", "The learned potential slightly favours polar forms. Of the first 135 cells that were searched again from another seed, two ended lower, by 1 and 4 meV per formula unit. "], "the anatase phase's energy over the rutile one's, in meV per formula unit": {"r²SCAN+rVV10": 0.6, "PBEsol": -49.1, "LDA": -21.4, "HSE06": -79.1, "methods_agree_on_the_sign": "too close to tell"}, "the α-PbO₂-type phase's energy over the rutile one's, in meV per formula unit": {"r²SCAN+rVV10": -27.6, "PBEsol": -23.3, "LDA": -31.8, "HSE06": -12.1, "methods_agree_on_the_sign": "yes"}, "changes": {"from": "rutile TiO₂, stress-free", "the anatase phase's energy over the rutile one's, in meV per formula unit": {"r²SCAN+rVV10": 4.9, "PBEsol": 13.7, "LDA": 13.2, "HSE06": 12.2, "methods_agree_on_the_sign": "yes"}, "the α-PbO₂-type phase's energy over the rutile one's, in meV per formula unit": {"r²SCAN+rVV10": -1.0, "PBEsol": -0.9, "LDA": -3.3, "HSE06": -5.9, "methods_agree_on_the_sign": "too close to tell"}}, "each_phase_in_r²SCAN+rVV10": {"rutile": {"space_group": "Pm", "a_b_c_A": [4.652, 4.652, 2.999], "volume_per_formula_unit_A3": 32.45, "mean_bond_A_and_coordination": {"Ti": [1.947, 5.6], "Ta": [1.965, 5.6]}, "framework's_bonds": {"ideal": 66, "lost": 0, "new": 0}, "largest_shift_from_an_ideal_site_A": 0.21, "HSE06_gap_eV": 3.47}, "anatase": {"space_group": "P1", "a_b_c_A": [3.853, 3.836, 9.504], "volume_per_formula_unit_A3": 35.12, "mean_bond_A_and_coordination": {"Ti": [1.949, 5.8], "Ta": [1.955, 5.6]}, "framework's_bonds": {"ideal": 66, "lost": 0, "new": 0}, "largest_shift_from_an_ideal_site_A": 0.33, "HSE06_gap_eV": 3.91}, "α-PbO₂-type": {"space_group": "P1", "a_b_c_A": [4.608, 5.584, 4.958], "volume_per_formula_unit_A3": 31.9, "mean_bond_A_and_coordination": {"Ti": [1.935, 5.3], "Ta": [1.964, 5.5]}, "framework's_bonds": {"ideal": 66, "lost": 0, "new": 0}, "largest_shift_from_an_ideal_site_A": 0.25, "HSE06_gap_eV": 4.42}}, "run_times": ["a search with the learned potential PET-MAD, 3 runs (35 atoms): 192 to 294 s each on 16 vCPUs (AMD EPYC).", "a search with the learned potential PET-MAD, 3 runs (35 atoms): 291 to 472 s each on 32 vCPUs (AMD EPYC).", "PBEsol relaxation in VASP, 21 runs (35 atoms): 323 to 1,073 s each on 32 vCPUs (AMD EPYC, Intel Xeon).", "PBEsol forces on displaced atoms in VASP, 26 runs (35 atoms): 1,132 to 3,115 s each on 32 vCPUs (AMD EPYC, Intel Xeon).", "r²SCAN+rVV10 relaxation in VASP, 5 runs (35 atoms): 521 to 1,314 s each on 32 vCPUs (AMD EPYC).", "PBEsol permittivity and Born charges by perturbation theory in VASP, 3 runs (35 atoms): 1,259 to 2,775 s each on 32 vCPUs (AMD EPYC, Intel Xeon).", "r²SCAN+rVV10 forces on displaced atoms in VASP, 18 runs (35 atoms): 558 to 1,599 s each on 32 vCPUs (AMD EPYC, Intel Xeon).", "r²SCAN+rVV10 relaxation under constant forces in VASP, 4 runs (35 atoms): 514 to 1,424 s each on 32 vCPUs (AMD EPYC, Intel Xeon).", "r²SCAN+rVV10 levels on a fine mesh in VASP (35 atoms): 524 s on 32 vCPUs (Intel Xeon).", "PBEsol relaxation under constant forces in VASP, 2 runs (35 atoms): 881 to 1,095 s each on 32 vCPUs (AMD EPYC).", "PBEsol levels on a fine mesh in VASP, 4 runs (35 atoms): 399 to 739 s each on 32 vCPUs (AMD EPYC, Intel Xeon).", "LDA relaxation in VASP, 3 runs (35 atoms): 323 to 627 s each on 32 vCPUs (AMD EPYC, Intel Xeon).", "LDA forces on displaced atoms in VASP, 7 runs (35 atoms): 266 to 2,181 s each on 32 vCPUs (AMD EPYC, Intel Xeon).", "LDA permittivity and Born charges by perturbation theory in VASP (35 atoms): 864 s on 32 vCPUs (AMD EPYC).", "LDA relaxation under constant forces in VASP (35 atoms): 459 s on 32 vCPUs (Intel Xeon).", "LDA levels on a fine mesh in VASP (35 atoms): 657 s on 32 vCPUs (AMD EPYC).", "HSE06 single point in VASP, 3 runs (35 atoms): 1,793 to 6,154 s each on 32 vCPUs (AMD EPYC).", "dielectric-dependent hybrid single point in VASP (35 atoms): 1,935 s on 32 vCPUs (Intel Xeon)."]}